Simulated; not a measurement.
{"formula": "PdRhO2", "space_group": "R-3m", "property": "plasma frequency and Fermi velocity", "method": {"name": "r²SCAN", "program": "The DFT code and BoltzTraP2 26.3.1", "known_error": "In our tests on 28 metals, its plasma frequencies missed the measured ones by 13% in the median and were mostly too high, most of all in the magnets Fe and FeSn, at 1.7 and 2.6 times the measured."}, "notes": ["BoltzTraP2 interpolated the bands from 1118 irreducible k-points. The sums over the Fermi surface are at 300 K, without spin–orbit coupling. The plasma frequency is Drude's, unscreened. All electrons are taken to have one mean free path λ, which isn't calculated. Correlations that make electrons heavier are left out."], "structure": {"cell": {"a": 3.036, "c": 18.087}, "sites": [["Pd", "3a", 0, 0, 0], ["Rh", "3b", 0, 0, 0.5], ["O", "6c", 0, 0, 0.1104]], "relaxed_in": "r²SCAN", "starting_structure": "a calculated one from the Materials Cloud three-dimensional crystals database, as copied in the data set Massive Atomic Diversity"}, "values": {"plasma_frequency_eV": 3.37, "rms_fermi_velocity_1e5_m_per_s": 5.99, "resistivity_times_mean_free_path_1e-16_ohm_m2": 25.9, "lowest_plasma_frequency_eV": 0.24, "highest_plasma_frequency_eV": 4.13, "resistivity_times_mean_free_path_along_best_axis_1e-16_ohm_m2": 17.3, "resistivity_times_mean_free_path_along_worst_axis_1e-16_ohm_m2": null}, "ground_state": {"method": "r²SCAN", "program": "dft", "energy_above_hull_meV_per_atom": 0, "magnetic_order": "none"}, "notes_on_the_results": {"notes": ["The plasma frequency is 4.13 eV in the ab plane and 0.24 along c, with a root mean square of 3.37.", "The resistivity times λ is 17.3 × 10⁻¹⁶ Ω m² in the ab plane and 4800 along c, with a harmonic mean of 25.9. A product of over 999 isn't given as a value, since it is only rough, and the k-mesh's noise can make it far too low."]}, "run_times": {"this_property": ["r²SCAN single point with band energies, 4 runs (4 atoms, 1,323 k-points): from 3 s (bands at 169 k-points) to 5 s (bands at 320 k-points) on 4 vCPUs (AMD EPYC), summing to 17 s.", "r²SCAN single point with band energies (4 atoms, 1,323 k-points, bands at 1,118 k-points): 3 s on 16 vCPUs (AMD EPYC).", "BoltzTraP2, band interpolation and Boltzmann transport, 3 runs (4 atoms, 1 band): from 5 s (438 irreducible k-points) to 10 s (1,118 irreducible k-points) on 4 vCPUs (Intel Xeon), summing to 21 s.", "Together these used 3.3 vCPU-minutes."]}}